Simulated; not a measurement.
{"formula": "AgMnAs2O7", "space_group": "C2", "property": "dielectric response", "method": {"name": "r²SCAN+U (U = 1.7 eV on Mn) finite displacements for the vibrations and the Born charges, by forces and Berry phases, and HSE06 perturbation theory for the electronic permittivity, at 0 K, in its magnetic order", "program": "dft", "known_error": "In our tests of this method on magnetic insulators in which HSE06 gave a value, most of them with a U, the electronic permittivity was typically 5% from the measured one (12 crystals, whose mean errors reached 10%), and the static one typically 7% (15, many measured at room temperature, whose mean errors reached 21%)."}, "notes": ["Perturbation theory here doesn't take r²SCAN with spin, so the electronic permittivity is HSE06's, on the same structure.", "The indices and the reflectance, at normal incidence, hold well below the gap and above the vibrations, and the polarisability is by Clausius and Mossotti's relation. A single permittivity is a mean over directions, and the single index and the reflectance follow from the mean electronic permittivity. The principal indices are listed lowest first, and the birefringence is their spread.", "Tensors have x along a and y in the plane of a and b, and a Born tensor is that of the atom at its site's listed position, with a row for each direction of the field. An element's sites are numbered in the structure's order.", "The listed frequencies are harmonic, at Γ and transverse, with each degenerate set given once. Stability away from Γ wasn't calculated.", "The static permittivity is for a cell that keeps its shape, so it leaves out any part from a piezoelectric strain.", "The remaining notes are on the crystal's structure and ground state.", "In our tests on oxides, the gap in r²SCAN with a U missed measured ones by 0.5 eV on average, and was about as often too wide as too narrow.", "r²SCAN+U can choose the wrong magnetic order, or give one to a crystal that really has none."], "caution": "Some of these results are doubtful; see the notes after them.", "values": {"static_permittivity": 10.9, "electronic_permittivity": 4.14, "ionic_permittivity": 6.75, "refractive_index": 2.03, "principal_refractive_indices": [1.955, 1.993, 2.149], "birefringence": 0.194, "reflectance_below_the_gap": 0.116, "electronic_polarisability_Å3_per_formula_unit": 16.9, "static_permittivity_tensor": [[11.5, 0, -3.0], [0, 8.69, 0], [-3.0, 0, 12.4]], "electronic_permittivity_tensor": [[4.57, 0, -0.17], [0, 3.82, 0], [-0.17, 0, 4.02]], "born_charges_e": [{"site": "Ag", "mean": 1.16, "tensor": [[0.69, 0, -0.17], [0, 1.42, 0], [0.22, 0, 1.37]]}, {"site": "Mn", "mean": 3.53, "tensor": [[3.22, 0, -1.26], [0, 3.4, 0], [-0.43, 0, 3.97]]}, {"site": "As", "mean": 4.23, "tensor": [[4.71, 1.02, -0.9], [0.29, 3.52, 0.29], [-0.09, -0.52, 4.45]]}, {"site": "O1", "mean": -2.19, "tensor": [[-3.94, 0, 0.79], [0, -1.21, 0], [0.68, 0, -1.41]]}, {"site": "O2", "mean": -1.9, "tensor": [[-1.36, -0.04, -0.53], [0.2, -1.61, 0.3], [-0.99, 0.39, -2.74]]}, {"site": "O3", "mean": -1.69, "tensor": [[-1.24, -0.59, -0.3], [-0.25, -2.23, -0.79], [-0.12, -0.57, -1.61]]}, {"site": "O4", "mean": -1.88, "tensor": [[-2.1, 1.47, 2.06], [0.94, -1.49, -0.61], [0.96, -0.96, -2.07]]}], "infrared_active_frequencies_cm-1": [58, 95, 111, 133, 138, 153, 181, 205, 211, 226, 249, 258, 292, 305, 327, 327, 334, 374, 381, 392, 437, 514, 522, 697, 760, 774, 847, 848, 865, 876], "permittivity_that_each_adds": [0.6, 0.28, 0.1, 0.12, 0.16, 0.21, 0.34, 0.0, 0.05, 1.81, 0.74, 0.21, 0.02, 0.03, 0.0, 0.01, 0.13, 0.01, 0.01, 0.25, 0.05, 0.21, 0.07, 0.76, 0.19, 0.11, 0.05, 0.01, 0.11, 0.1], "other_optical_frequencies_cm-1": [], "highest_polar_longitudinal_frequency_cm-1": 933}, "structure": {"cell": {"a": 6.847, "b": 8.619, "c": 4.747, "beta": 98.81}, "sites": [["Ag", "2a", 0, 0, 0], ["Mn", "2a", 0, 0.3879, 0], ["As", "4c", 0.2195, 0.7268, 0.4156], ["O", "2b", 0, 0.8094, 0.5], ["O", "4c", 0.1262, 0.2165, 0.2759], ["O", "4c", 0.1741, 0.5605, 0.2444], ["O", "4c", 0.2203, 0.3755, 0.7938]], "relaxed_in": "r²SCAN+U (U = 1.7 eV on Mn)", "starting_structure": "a calculated one from the Open Quantum Materials Database"}, "ground_state": {"method": "r²SCAN+U", "program": "dft", "energy_above_hull_meV_per_atom": 24, "magnetic_order": "antiferromagnetic", "kind_of_order_is_decided_in_this_method": false}, "notes_on_the_results": {"notes": ["Of the 6.75 that the ions add to the mean permittivity, 1.81 comes from the vibration at 226 cm⁻¹ (kinetic energy 45% Mn, 43% O and 11% As), 0.76 from that at 697 cm⁻¹ (88% O and 12% As) and 0.74 from that at 249 cm⁻¹ (72% O and 20% As). The lowest vibration that adds 0.1 or more is at 58 cm⁻¹ (69% Ag and 15% O), and adds 0.60. The polar vibrations' mean frequency, weighted by what each adds and taken over inverse squares, is 148 cm⁻¹.", "The lowest optical vibration's kinetic energy is 69% Ag and 15% O, and the highest one's 87% O and 13% As.", "The stiffness against its softest strain is too small, or too uncertain, to tell whether the structure is mechanically stable.", "Where the gap without exact exchange is narrow or closed, as it is here, HSE06's electronic permittivity can be far off.", "A comparison in PBEsol, with a U of 3.9 eV on Mn, on the crystal relaxed again, gave no result. In PBEsol+U the crystal has no gap, so it screens a steady field completely. That relaxation, and any run in PBEsol with phonons or Berry phases, count in this record's times, but not in its values.", "The remaining notes are on the crystal's structure and ground state.", "The magnetic order is undecided, since the lowest states are too close to rank with confidence.", "The gap depends on the order: in r²SCAN+U and on the same k-points, another state, with a net moment of 4.0 μB per formula unit, has a gap that is 0.20 eV narrower."]}, "run_times": {"this_property": ["r²SCAN+U finite-difference Γ-point phonons with their ground state (22 atoms, 144 k-points, spin-polarised): 12 min on 16 vCPUs (AMD EPYC).", "r²SCAN+U single point with Berry-phase polarisation, 34 runs (22 atoms, 6×6×6 k-mesh, spin-polarised): 17 s to 2.6 min each on 16 vCPUs, summing to 48 min.", "HSE06 single point (22 atoms, 32 k-points, spin-polarised): 6.4 min on 16 vCPUs (Intel Xeon).", "HSE06 DFPT permittivity and Born charges with their ground state (22 atoms, 32 k-points, further k-points of its own for the field's response, spin-polarised): 7.0 min on 32 vCPUs (AMD EPYC).", "PBEsol+U single point, 4 runs (22 atoms, spin-polarised): from 9 s (24 k-points, light settings) to 23 s (36 k-points) on 4 vCPUs (AMD EPYC), summing to 60 s.", "PBEsol+U single point (22 atoms, 320 k-points, spin-polarised): 25 s on 16 vCPUs (AMD EPYC).", "PBEsol+U search for the lowest filling of the orbitals, 2 runs (22 atoms, 12 k-points, spin-polarised, light settings): 9 to 10 s each on 4 vCPUs (AMD EPYC).", "PBEsol+U relaxation, 2 runs (22 atoms, spin-polarised): 19 s (147 k-points, 2 steps) and 32 s (75 k-points, 9 steps) on 16 vCPUs (AMD EPYC).", "PBEsol+U single point with band energies (22 atoms, 320 k-points, bands at 222 k-points, spin-polarised): 1.7 min on 16 vCPUs (AMD EPYC).", "Together these used 22 vCPU-hours."]}}